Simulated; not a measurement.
{"material": "amorphous Ti₀.₉Si₀.₁O₂ on 3C-SiC", "family": "amorphous insulators on silicon, germanium and other cubic channels", "design": {"channel": "3C-SiC", "host": "Ti", "guest": "Si", "share": 0.1, "nitrogen": 0}, "what": "one periodic stack of amorphous Ti₀.₉Si₀.₁O₂ and 3C-SiC(001), with two interfaces", "formula": "Ti25C60O76Si73", "method": "A stack is periodic, with two abrupt interfaces on 3C-SiC(001), and has no native oxide, interlayer, hydrogen or fixed charge. Both of the channel's faces end in Si. The insulator has just enough extra anions to take the electrons of the faces' cut bonds. The insulator was melted and quenched between the faces by the learned potential PET-MAD, with every mass set to 25 u, under restraints that keep the channel whole, its back bonds free of anions, the anions apart and the film unpolarised. Then r²SCAN relaxed it for up to about eight steps at one k-point, with the channel's inner planes held, and lined up the two sides by the potentials at their atoms. The insulator's edges are medians over 6 cells of the glass alone, which PET-MAD quenched and r²SCAN relaxed. They are from PBE0 with 1/ε∞ of exact exchange, in one snapshot of PET-MAD's zero-point and 300 K vibrations. The channel's edges are HSE06's at r²SCAN's lattice, with the valence edge raised as spin–orbit coupling raises r²SCAN's. The code is our DFT code, but for the channel's lattice and spin–orbit shift and the glass's ε∞, which are VASP's.", "check_against_measurements": {"summary": "This method failed its check, against internal photoemission from one group on 12 channels and photoemission from seven groups on silicon. Between channels, a change in the insulator's conduction edge over the channel's valence edge was 0.68 eV off (root mean square), where 0.5 was allowed and predicting no change gives 0.70. A change of insulator was 0.69 eV off for electrons, against 0.64, and 0.87 for holes, against 0.92. Without silica, both were about twice as far off as predicting no change. Against internal photoemission, the conduction edges of insulators other than silica lay 0.5 eV too low on silicon, on average, and 0.5 eV too high on germanium. Barriers for holes were 0.7 eV too high on average, and Al₂O₃'s and HfO₂'s on silicon 0.9 to 2.3 eV too high. Nine of the alloy channels weren't compared, SiGe among them. The channel's gap, which the barrier for electrons subtracts, is unchecked, as are the density, the permittivity and the bonds.", "properties": {}}, "caveats": ["The potential feels no long-range field, and it sets where the ions near the interface end up, and so the interface's dipole. Melting eight pairs again in r²SCAN moved their mean barriers by up to 0.7 eV, and the standard errors leave that out.", "A stack has a gap if r²SCAN gives it over 0.3 eV at its one k-point. The others are averaged in, and the mean is unsound if they are the majority.", "By our own rule, a cell is partly crystallised if its cations' strongest Bragg peak is over half a perfect crystal's. Glassy ones have 0.15 to 0.4 of it, and some lie between.", "The hybrid's gaps of these glasses can miss those of real films by about 2 eV either way. Silica's is 9.9 eV against a measured 8.9 (Afanas'ev and Stesmans, 2000)."], "this_stack": {"electron_barrier_ev": 0.779, "hole_barrier_ev": 2.001, "r2scan_gap_at_one_k_point_ev": 1.854}, "mean_of_all_stacks": {"electron_barrier_ev": 0.934, "hole_barrier_ev": 1.845, "percent_with_a_gap": 100.0}, "partly_crystallised": false, "strongest_bragg_peak_of_the_cations": 0.339, "mean_atom_of_the_channel_faces": {"bonds_to_insulator_anions": 2.05, "bonds_to_insulator_cations": 0.0, "bonds_along_the_face": 0.0, "share_with_under_four_bonds": 0.0}, "largest_force_left_ev_angstrom": 0.1, "quench_ps": 13.8, "structure_from_learned_potential": {"lattice_angstrom": [[8.708, 4.354, 0.0], [-4.354, 8.708, 0.0], [0.0, 0.0, 30.772]], "sites_fractional": [["Si", 0.9703, 0.0007, 0.4298], ["Si", 0.3309, 0.1016, 0.4306], ["Si", 0.195, 0.3834, 0.4326], ["Si", 0.4815, 0.4978, 0.4162], ["Si", 0.4106, 0.8034, 0.4207], ["Si", 0.6902, 0.8982, 0.4203], ["Si", 0.6111, 0.2064, 0.4209], ["Si", 0.8935, 0.302, 0.4219], ["Si", 0.7709, 0.592, 0.4236], ["Si", 0.1296, 0.7071, 0.4292], ["C", 0.2508, 0.243, 0.3929], ["C", 0.3559, 0.9557, 0.3895], ["C", 0.4483, 0.6529, 0.3849], ["C", 0.5479, 0.3496, 0.3858], ["C", 0.6505, 0.0519, 0.3869], ["C", 0.7473, 0.746, 0.3886], ["C", 0.8421, 0.4538, 0.3887], ["C", 0.9457, 0.1478, 0.3896], ["C", 0.0521, 0.8539, 0.3947], ["C", 0.1513, 0.5485, 0.3932], ["Si", 0.101, 0.1968, 0.3557], ["Si", 0.2003, 0.9045, 0.3558], ["Si", 0.294, 0.599, 0.3535], ["Si", 0.3944, 0.2964, 0.3537], ["Si", 0.5, 0.0021, 0.3527], ["Si", 0.5994, 0.6992, 0.3516], ["Si", 0.6979, 0.4007, 0.352], ["Si", 0.8011, 0.0996, 0.3527], ["Si", 0.9038, 0.7987, 0.3554], ["Si", 0.0013, 0.5026, 0.3558], ["C", 0.15, 0.05, 0.3184], ["C", 0.45, 0.15, 0.3184], ["C", 0.35, 0.45, 0.3184], ["C", 0.65, 0.55, 0.3184], ["C", 0.55, 0.85, 0.3184], ["C", 0.85, 0.95, 0.3184], ["C", 0.75, 0.25, 0.3184], ["C", 0.05, 0.35, 0.3184], ["C", 0.95, 0.65, 0.3184], ["C", 0.25, 0.75, 0.3184], ["Si", 0.0, 0.0, 0.283], ["Si", 0.3, 0.1, 0.283], ["Si", 0.2, 0.4, 0.283], ["Si", 0.5, 0.5, 0.283], ["Si", 0.4, 0.8, 0.283], ["Si", 0.7, 0.9, 0.283], ["Si", 0.6, 0.2, 0.283], ["Si", 0.9, 0.3, 0.283], ["Si", 0.8, 0.6, 0.283], ["Si", 0.1, 0.7, 0.283], ["C", 0.25, 0.25, 0.2476], ["C", 0.35, 0.95, 0.2476], ["C", 0.45, 0.65, 0.2476], ["C", 0.55, 0.35, 0.2476], ["C", 0.65, 0.05, 0.2476], ["C", 0.75, 0.75, 0.2476], ["C", 0.85, 0.45, 0.2476], ["C", 0.95, 0.15, 0.2476], ["C", 0.05, 0.85, 0.2476], ["C", 0.15, 0.55, 0.2476], ["Si", 0.1, 0.2, 0.2122], ["Si", 0.2, 0.9, 0.2122], ["Si", 0.3, 0.6, 0.2122], ["Si", 0.4, 0.3, 0.2122], ["Si", 0.5, 1.0, 0.2122], ["Si", 0.6, 0.7, 0.2122], ["Si", 0.7, 0.4, 0.2122], ["Si", 0.8, 0.1, 0.2122], ["Si", 0.9, 0.8, 0.2122], ["Si", 1.0, 0.5, 0.2122], ["C", 0.15, 0.05, 0.1769], ["C", 0.45, 0.15, 0.1769], ["C", 0.35, 0.45, 0.1769], ["C", 0.65, 0.55, 0.1769], ["C", 0.55, 0.85, 0.1769], ["C", 0.85, 0.95, 0.1769], ["C", 0.75, 0.25, 0.1769], ["C", 0.05, 0.35, 0.1769], ["C", 0.95, 0.65, 0.1769], ["C", 0.25, 0.75, 0.1769], ["Si", 0.0, 0.0, 0.1415], ["Si", 0.3, 0.1, 0.1415], ["Si", 0.2, 0.4, 0.1415], ["Si", 0.5, 0.5, 0.1415], ["Si", 0.4, 0.8, 0.1415], ["Si", 0.7, 0.9, 0.1415], ["Si", 0.6, 0.2, 0.1415], ["Si", 0.9, 0.3, 0.1415], ["Si", 0.8, 0.6, 0.1415], ["Si", 0.1, 0.7, 0.1415], ["C", 0.25, 0.25, 0.1061], ["C", 0.35, 0.95, 0.1061], ["C", 0.45, 0.65, 0.1061], ["C", 0.55, 0.35, 0.1061], ["C", 0.65, 0.05, 0.1061], ["C", 0.75, 0.75, 0.1061], ["C", 0.85, 0.45, 0.1061], ["C", 0.95, 0.15, 0.1061], ["C", 0.05, 0.85, 0.1061], ["C", 0.15, 0.55, 0.1061], ["Si", 0.102, 0.205, 0.07], ["Si", 0.1993, 0.9068, 0.0719], ["Si", 0.297, 0.6015, 0.0708], ["Si", 0.3997, 0.3004, 0.0678], ["Si", 0.5024, 0.9992, 0.0716], ["Si", 0.5995, 0.6948, 0.0713], ["Si", 0.6956, 0.3953, 0.069], ["Si", 0.8004, 0.0977, 0.0712], ["Si", 0.9001, 0.7994, 0.0722], ["Si", 0.9985, 0.5022, 0.0717], ["C", 0.1545, 0.0574, 0.0339], ["C", 0.4575, 0.1455, 0.0332], ["C", 0.3392, 0.4524, 0.0309], ["C", 0.6412, 0.5436, 0.0325], ["C", 0.5531, 0.8465, 0.0383], ["C", 0.8533, 0.9466, 0.037], ["C", 0.7485, 0.2428, 0.0336], ["C", 0.0467, 0.3559, 0.0355], ["C", 0.9473, 0.6518, 0.0365], ["C", 0.2476, 0.7582, 0.0384], ["Si", 0.9986, 0.0065, 0.002], ["Si", 0.3125, 0.0859, 0.9982], ["Si", 0.1715, 0.4346, 0.996], ["Si", 0.4786, 0.5241, 0.9951], ["Si", 0.3993, 0.8065, 0.0053], ["Si", 0.7075, 0.8788, 0.0037], ["Si", 0.6163, 0.1616, 0.9965], ["Si", 0.9001, 0.2982, 0.0009], ["Si", 0.7997, 0.5926, 0.0016], ["Si", 0.0946, 0.7225, 0.0039], ["O", 0.9472, 0.3638, 0.7957], ["Ti", 0.7413, 0.5463, 0.613], ["O", 0.1386, 0.6964, 0.64], ["O", 0.1174, 0.3635, 0.9509], ["Ti", 0.1452, 0.8978, 0.6113], ["O", 0.8036, 0.8338, 0.8685], ["O", 0.4231, 0.9453, 0.6214], ["O", 0.0527, 0.6861, 0.4747], ["O", 0.5519, 0.8494, 0.4466], ["O", 0.0267, 0.656, 0.8191], ["O", 0.6153, 0.5449, 0.4444], ["O", 0.1154, 0.5037, 0.717], ["O", 0.6081, 0.6237, 0.7512], ["O", 0.6075, 0.9621, 0.5643], ["Ti", 0.487, 0.8043, 0.5733], ["O", 0.3592, 0.9814, 0.7491], ["O", 0.9465, 0.1496, 0.977], ["O", 0.5894, 0.7032, 0.6061], ["Ti", 0.3664, 0.9453, 0.6896], ["O", 0.8757, 0.6074, 0.6467], ["O", 0.2804, 0.7533, 0.4486], ["Ti", 0.0208, 0.6431, 0.6827], ["O", 0.733, 0.009, 0.6326], ["O", 0.6948, 0.786, 0.6871], ["Si", 0.0529, 0.4243, 0.9053], ["O", 0.2019, 0.9795, 0.6612], ["O", 0.9479, 0.3047, 0.888], ["O", 0.8472, 0.4455, 0.9771], ["O", 0.4789, 0.165, 0.4499], ["O", 0.9505, 0.8989, 0.6197], ["O", 0.4575, 0.4488, 0.9483], ["Ti", 0.5072, 0.3511, 0.6738], ["O", 0.1446, 0.0151, 0.565], ["O", 0.0474, 0.8623, 0.9767], ["Ti", 0.5583, 0.6618, 0.6961], ["O", 0.5949, 0.2313, 0.949], ["O", 0.5508, 0.4112, 0.5197], ["O", 0.8134, 0.6082, 0.4747], ["O", 0.6627, 0.0117, 0.9758], ["Si", 0.6599, 0.1178, 0.7164], ["O", 0.2846, 0.7734, 0.5779], ["O", 0.5293, 0.9809, 0.8336], ["O", 0.2148, 0.4573, 0.7885], ["Ti", 0.2096, 0.6, 0.5862], ["Ti", 0.2657, 0.2777, 0.6196], ["O", 0.9648, 0.5668, 0.9037], ["Ti", 0.3627, 0.3712, 0.5175], ["Ti", 0.2801, 0.3914, 0.7327], ["O", 0.8298, 0.0919, 0.8296], ["Ti", 0.8395, 0.901, 0.6764], ["O", 0.9838, 0.8127, 0.7022], ["O", 0.083, 0.2507, 0.6234], ["O", 0.7499, 0.256, 0.4476], ["O", 0.0236, 0.0679, 0.4747], ["Ti", 0.9567, 0.2246, 0.8353], ["O", 0.4456, 0.6778, 0.9762], ["O", 0.1864, 0.4303, 0.8738], ["Ti", 0.4372, 0.2822, 0.9233], ["O", 0.5374, 0.0504, 0.6856], ["O", 0.8234, 0.9389, 0.4485], ["O", 0.7681, 0.5903, 0.5527], ["O", 0.2948, 0.5231, 0.538], ["O", 0.81, 0.0511, 0.7111], ["O", 0.7991, 0.3754, 0.6027], ["O", 0.4031, 0.7661, 0.6922], ["O", 0.7539, 0.8279, 0.782], ["O", 0.3113, 0.1883, 0.9565], ["O", 0.317, 0.2698, 0.6845], ["O", 0.2318, 0.2909, 0.48], ["Ti", 0.7176, 0.943, 0.8276], ["O", 0.4165, 0.2671, 0.8643], ["O", 0.6494, 0.2788, 0.7031], ["O", 0.1491, 0.5919, 0.9767], ["O", 0.5215, 0.7076, 0.5221], ["O", 0.356, 0.4616, 0.4488], ["Ti", 0.4456, 0.0812, 0.7896], ["O", 0.7537, 0.7381, 0.9766], ["Ti", 0.8892, 0.6685, 0.8588], ["O", 0.3539, 0.938, 0.9763], ["O", 0.8866, 0.8365, 0.5356], ["O", 0.6004, 0.5088, 0.6565], ["O", 0.0371, 0.2838, 0.5353], ["O", 0.0264, 0.3627, 0.4462], ["O", 0.0395, 0.5904, 0.564], ["Ti", 0.9362, 0.6682, 0.5209], ["O", 0.7621, 0.5904, 0.8226], ["O", 0.141, 0.1816, 0.8312], ["O", 0.3592, 0.2548, 0.7766], ["O", 0.8812, 0.6019, 0.7451], ["Ti", 0.6351, 0.571, 0.5098], ["O", 0.6149, 0.1029, 0.7664], ["O", 0.4216, 0.4858, 0.7141], ["O", 0.2752, 0.0379, 0.476], ["Si", 0.7519, 0.6619, 0.7742], ["Ti", 0.5597, 0.0642, 0.6175], ["Ti", 0.9437, 0.2667, 0.5827], ["O", 0.4916, 0.2446, 0.6229], ["Ti", 0.0279, 0.5201, 0.7777], ["O", 0.3076, 0.2426, 0.5594], ["O", 0.8476, 0.1185, 0.5614], ["Ti", 0.1514, 0.1287, 0.5144], ["O", 0.2828, 0.4574, 0.6216], ["Ti", 0.2639, 0.3211, 0.8315], ["Ti", 0.8087, 0.9525, 0.5759]]}, "structure_after_r2scan": {"lattice_angstrom": [[8.708, 4.354, 0.0], [-4.354, 8.708, 0.0], [0.0, 0.0, 30.772]], "sites_fractional": [["Si", 0.973, 0.9995, 0.4288], ["Si", 0.3352, 0.1005, 0.429], ["Si", 0.1981, 0.3807, 0.4324], ["Si", 0.4846, 0.4983, 0.4166], ["Si", 0.4129, 0.8031, 0.4204], ["Si", 0.6924, 0.8983, 0.4207], ["Si", 0.6135, 0.2066, 0.4205], ["Si", 0.8961, 0.3016, 0.4217], ["Si", 0.7747, 0.5905, 0.4235], ["Si", 0.1327, 0.7049, 0.428], ["C", 0.2526, 0.2414, 0.3928], ["C", 0.3578, 0.9546, 0.389], ["C", 0.4498, 0.6522, 0.3851], ["C", 0.5499, 0.3501, 0.386], ["C", 0.6518, 0.0515, 0.3871], ["C", 0.7491, 0.7456, 0.3891], ["C", 0.8444, 0.4529, 0.3885], ["C", 0.9474, 0.1475, 0.3895], ["C", 0.0533, 0.8526, 0.3946], ["C", 0.1533, 0.547, 0.3928], ["Si", 0.1019, 0.197, 0.3556], ["Si", 0.2014, 0.9038, 0.3556], ["Si", 0.2956, 0.5991, 0.3535], ["Si", 0.3962, 0.2967, 0.3537], ["Si", 0.5017, 0.0022, 0.3526], ["Si", 0.6006, 0.6989, 0.3519], ["Si", 0.6991, 0.4012, 0.3519], ["Si", 0.8018, 0.0996, 0.3528], ["Si", 0.904, 0.7988, 0.3553], ["Si", 0.0026, 0.5023, 0.3556], ["C", 0.15, 0.05, 0.3184], ["C", 0.45, 0.15, 0.3184], ["C", 0.35, 0.45, 0.3184], ["C", 0.65, 0.55, 0.3184], ["C", 0.55, 0.85, 0.3184], ["C", 0.85, 0.95, 0.3184], ["C", 0.75, 0.25, 0.3184], ["C", 0.05, 0.35, 0.3184], ["C", 0.95, 0.65, 0.3184], ["C", 0.25, 0.75, 0.3184], ["Si", 0.0, 0.0, 0.283], ["Si", 0.3, 0.1, 0.283], ["Si", 0.2, 0.4, 0.283], ["Si", 0.5, 0.5, 0.283], ["Si", 0.4, 0.8, 0.283], ["Si", 0.7, 0.9, 0.283], ["Si", 0.6, 0.2, 0.283], ["Si", 0.9, 0.3, 0.283], ["Si", 0.8, 0.6, 0.283], ["Si", 0.1, 0.7, 0.283], ["C", 0.25, 0.25, 0.2476], ["C", 0.35, 0.95, 0.2476], ["C", 0.45, 0.65, 0.2476], ["C", 0.55, 0.35, 0.2476], ["C", 0.65, 0.05, 0.2476], ["C", 0.75, 0.75, 0.2476], ["C", 0.85, 0.45, 0.2476], ["C", 0.95, 0.15, 0.2476], ["C", 0.05, 0.85, 0.2476], ["C", 0.15, 0.55, 0.2476], ["Si", 0.1, 0.2, 0.2122], ["Si", 0.2, 0.9, 0.2122], ["Si", 0.3, 0.6, 0.2122], ["Si", 0.4, 0.3, 0.2122], ["Si", 0.5, 1.0, 0.2122], ["Si", 0.6, 0.7, 0.2122], ["Si", 0.7, 0.4, 0.2122], ["Si", 0.8, 0.1, 0.2122], ["Si", 0.9, 0.8, 0.2122], ["Si", 1.0, 0.5, 0.2122], ["C", 0.15, 0.05, 0.1769], ["C", 0.45, 0.15, 0.1769], ["C", 0.35, 0.45, 0.1769], ["C", 0.65, 0.55, 0.1769], ["C", 0.55, 0.85, 0.1769], ["C", 0.85, 0.95, 0.1769], ["C", 0.75, 0.25, 0.1769], ["C", 0.05, 0.35, 0.1769], ["C", 0.95, 0.65, 0.1769], ["C", 0.25, 0.75, 0.1769], ["Si", 0.0, 0.0, 0.1415], ["Si", 0.3, 0.1, 0.1415], ["Si", 0.2, 0.4, 0.1415], ["Si", 0.5, 0.5, 0.1415], ["Si", 0.4, 0.8, 0.1415], ["Si", 0.7, 0.9, 0.1415], ["Si", 0.6, 0.2, 0.1415], ["Si", 0.9, 0.3, 0.1415], ["Si", 0.8, 0.6, 0.1415], ["Si", 0.1, 0.7, 0.1415], ["C", 0.25, 0.25, 0.1061], ["C", 0.35, 0.95, 0.1061], ["C", 0.45, 0.65, 0.1061], ["C", 0.55, 0.35, 0.1061], ["C", 0.65, 0.05, 0.1061], ["C", 0.75, 0.75, 0.1061], ["C", 0.85, 0.45, 0.1061], ["C", 0.95, 0.15, 0.1061], ["C", 0.05, 0.85, 0.1061], ["C", 0.15, 0.55, 0.1061], ["Si", 0.1021, 0.2049, 0.0699], ["Si", 0.1996, 0.9063, 0.0717], ["Si", 0.2968, 0.6014, 0.0705], ["Si", 0.3998, 0.3005, 0.0679], ["Si", 0.5024, 0.9991, 0.0716], ["Si", 0.5992, 0.6951, 0.0711], ["Si", 0.6959, 0.3958, 0.0691], ["Si", 0.8006, 0.0976, 0.0712], ["Si", 0.9001, 0.7995, 0.0721], ["Si", 0.9987, 0.5021, 0.0714], ["C", 0.1548, 0.0573, 0.0338], ["C", 0.4575, 0.1459, 0.0335], ["C", 0.3394, 0.4521, 0.0308], ["C", 0.6412, 0.5438, 0.0325], ["C", 0.5527, 0.8466, 0.0383], ["C", 0.8532, 0.9468, 0.0371], ["C", 0.749, 0.2434, 0.0341], ["C", 0.0473, 0.3556, 0.0353], ["C", 0.9472, 0.6519, 0.0366], ["C", 0.2473, 0.7576, 0.0382], ["Si", 0.9987, 0.0061, 0.0021], ["Si", 0.3133, 0.0861, 0.9983], ["Si", 0.1719, 0.434, 0.996], ["Si", 0.4791, 0.5245, 0.9954], ["Si", 0.3991, 0.8065, 0.0053], ["Si", 0.707, 0.8794, 0.0039], ["Si", 0.6172, 0.1623, 0.9977], ["Si", 0.8997, 0.2985, 0.0012], ["Si", 0.7996, 0.5932, 0.0018], ["Si", 0.0942, 0.7218, 0.0039], ["O", 0.9814, 0.3538, 0.7936], ["Ti", 0.7848, 0.5094, 0.6121], ["O", 0.1647, 0.6872, 0.6391], ["O", 0.1218, 0.3611, 0.9505], ["Ti", 0.1817, 0.8846, 0.6096], ["O", 0.8242, 0.8173, 0.8631], ["O", 0.4632, 0.9507, 0.6207], ["O", 0.0616, 0.6746, 0.4742], ["O", 0.5533, 0.8493, 0.4468], ["O", 0.0539, 0.6451, 0.8179], ["O", 0.6181, 0.5479, 0.445], ["O", 0.1522, 0.4938, 0.716], ["O", 0.6621, 0.6158, 0.7339], ["O", 0.644, 0.959, 0.5653], ["Ti", 0.523, 0.8024, 0.5764], ["O", 0.3976, 0.9697, 0.7451], ["O", 0.9466, 0.1495, 0.9774], ["O", 0.6292, 0.7094, 0.6116], ["Ti", 0.4086, 0.9404, 0.6859], ["O", 0.9063, 0.5847, 0.6481], ["O", 0.2818, 0.7545, 0.448], ["Ti", 0.0509, 0.635, 0.6835], ["O", 0.7879, 0.04, 0.6289], ["O", 0.7471, 0.8105, 0.6798], ["Si", 0.0657, 0.4078, 0.9029], ["O", 0.2404, 0.9651, 0.6594], ["O", 0.9674, 0.2831, 0.8851], ["O", 0.8476, 0.4464, 0.9774], ["O", 0.4807, 0.1665, 0.4496], ["O", 0.9861, 0.8927, 0.6172], ["O", 0.46, 0.4503, 0.9481], ["Ti", 0.5383, 0.3465, 0.6749], ["O", 0.1753, 0.0004, 0.5627], ["O", 0.0466, 0.8618, 0.9768], ["Ti", 0.6165, 0.6769, 0.6798], ["O", 0.6011, 0.2356, 0.9505], ["O", 0.5657, 0.3947, 0.517], ["O", 0.8237, 0.5933, 0.4745], ["O", 0.662, 0.0129, 0.9764], ["Si", 0.7009, 0.1194, 0.716], ["O", 0.3243, 0.7628, 0.5811], ["O", 0.5604, 0.9664, 0.8301], ["O", 0.2509, 0.4482, 0.788], ["Ti", 0.2378, 0.588, 0.5865], ["Ti", 0.299, 0.2616, 0.6193], ["O", 0.9718, 0.5461, 0.8988], ["Ti", 0.3764, 0.3594, 0.516], ["Ti", 0.3105, 0.3774, 0.7317], ["O", 0.8664, 0.0736, 0.8238], ["Ti", 0.8939, 0.9187, 0.6746], ["O", 0.0229, 0.8114, 0.7003], ["O", 0.1224, 0.2125, 0.6264], ["O", 0.7524, 0.2559, 0.4473], ["O", 0.0334, 0.0636, 0.4735], ["Ti", 0.9883, 0.2086, 0.8321], ["O", 0.4451, 0.6776, 0.9765], ["O", 0.2022, 0.4135, 0.8726], ["Ti", 0.4438, 0.2824, 0.9246], ["O", 0.5841, 0.0476, 0.6837], ["O", 0.8266, 0.9397, 0.4486], ["O", 0.7919, 0.5518, 0.5526], ["O", 0.3203, 0.5159, 0.5377], ["O", 0.8555, 0.065, 0.7107], ["O", 0.8385, 0.3374, 0.6072], ["O", 0.4523, 0.7619, 0.6857], ["O", 0.783, 0.8182, 0.7753], ["O", 0.3151, 0.189, 0.9565], ["O", 0.3535, 0.2546, 0.6838], ["O", 0.2357, 0.2862, 0.4803], ["Ti", 0.7471, 0.9297, 0.8221], ["O", 0.4393, 0.2605, 0.8652], ["O", 0.6825, 0.281, 0.7045], ["O", 0.1459, 0.5905, 0.9764], ["O", 0.5556, 0.6984, 0.5272], ["O", 0.3585, 0.4588, 0.4488], ["Ti", 0.4786, 0.0684, 0.7869], ["O", 0.7535, 0.7388, 0.9768], ["Ti", 0.9062, 0.6508, 0.8536], ["O", 0.3542, 0.9382, 0.9764], ["O", 0.8967, 0.8082, 0.5359], ["O", 0.6294, 0.4952, 0.6501], ["O", 0.0682, 0.2817, 0.5422], ["O", 0.0297, 0.36, 0.4467], ["O", 0.0671, 0.5858, 0.5645], ["Ti", 0.9542, 0.6441, 0.5208], ["O", 0.7863, 0.5778, 0.8135], ["O", 0.1711, 0.1649, 0.83], ["O", 0.3877, 0.2392, 0.7766], ["O", 0.9284, 0.5982, 0.741], ["Ti", 0.653, 0.5532, 0.51], ["O", 0.6501, 0.0949, 0.7652], ["O", 0.4518, 0.4699, 0.7145], ["O", 0.2849, 0.0334, 0.475], ["Si", 0.7883, 0.6533, 0.7657], ["Ti", 0.6046, 0.07, 0.6176], ["Ti", 0.9795, 0.2256, 0.5865], ["O", 0.5242, 0.2422, 0.6217], ["Ti", 0.0663, 0.5087, 0.777], ["O", 0.3367, 0.2327, 0.5587], ["O", 0.8983, 0.0907, 0.5514], ["Ti", 0.1631, 0.1171, 0.5124], ["O", 0.2995, 0.4432, 0.6217], ["Ti", 0.2919, 0.3076, 0.8312], ["Ti", 0.8412, 0.9404, 0.5742]]}, "definitions": "The barrier for holes is the channel's valence edge less the insulator's, and that for electrons is the insulator's conduction edge less the channel's. By our own rule, the glass's valence edge passes over one filled level for every 20 anions, which in oxides usually puts it 0.2 to 0.7 eV under the highest, and with nitrogen can put it further. Its conduction edge passes over up to as many empty levels that are spread over fewer than ten atoms.", "run_times": ["r²SCAN and HSE06 on the channel's crystal in our DFT code (8 atoms): 9 s on 16 vCPUs (AMD EPYC).", "melt, quench and vibrations of the glass with PET-MAD, 6 runs (108 atoms): 3,238 to 3,544 s each on 4 vCPUs (AMD EPYC).", "r²SCAN relaxation of the glass in our DFT code, 6 runs (108 atoms): 211 to 749 s each on 16 vCPUs (AMD EPYC, Intel Xeon).", "levels of the glass in our DFT code, once with HSE06 and twice with dielectric-dependent PBE0, 6 runs (108 atoms): 334 to 877 s each on 16 vCPUs (AMD EPYC, Intel Xeon).", "melt and quench of the insulator on the channel with PET-MAD, 10 runs (234 atoms): 900 to 1,662 s each on 16 vCPUs (AMD EPYC, Intel Xeon).", "r²SCAN relaxation of the stack in our DFT code, 10 runs (234 atoms): 97 to 421 s each on 16 vCPUs (AMD EPYC, Intel Xeon)."]}